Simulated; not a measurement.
{"formula": "Ag2Ga3Al4", "space_group": "C2/m", "property": "electric field gradients and quadrupole couplings", "method": {"name": "r²SCAN", "program": "dft", "known_error": "In our tests on 74 crystals, 83 quadrupole couplings of various elements lay typically 10% from the measured ones, and within 25% four times in five, though small ones can be far off."}, "notes": ["The gradients are for atoms at rest. Vzz is the tensor's principal value of largest size. A coupling is the size of eQVzz/h, for the isotope's tabulated quadrupole moment Q (Stone, IAEA, INDC(NDS)-0833, 2021). A site's number counts its element's sites in the structure's order."], "caution": "Some of these results are doubtful; see the notes after them.", "values": {"sites": {"Ag": {"Vzz_1e21_V_per_m2": -2.07, "asymmetry": 0.63}, "Ga1": {"Vzz_1e21_V_per_m2": -3.5, "asymmetry": 0.16, "isotope": "69Ga", "quadrupole_coupling_size_MHz": 14.5, "highest_NQR_line_MHz": 7.27}, "Ga2": {"Vzz_1e21_V_per_m2": -1.34, "asymmetry": 0.75, "isotope": "69Ga", "quadrupole_coupling_size_MHz": 5.55, "highest_NQR_line_MHz": 3.03}, "Al1": {"Vzz_1e21_V_per_m2": 0.22, "asymmetry": 0.39, "Vzz_axis": "at 45° to its shortest bond (to Ga)", "isotope": "27Al", "quadrupole_coupling_size_MHz": 0.794, "highest_NQR_line_MHz": 0.232}, "Al2": {"Vzz_1e21_V_per_m2": 0.42, "asymmetry": 0.77, "Vzz_axis": "at 37° to its shortest bond (to Ag)", "isotope": "27Al", "quadrupole_coupling_size_MHz": 1.49, "highest_NQR_line_MHz": 0.408}}}, "structure": {"cell": {"a": 12.437, "b": 2.899, "c": 8.483, "beta": 101.8}, "sites": [["Ag", "4i", 0.3294, 0, 0.7751], ["Ga", "2a", 0, 0, 0], ["Ga", "4i", 0.3398, 0, 0.4434], ["Al", "4i", -0.0001, 0, 0.6727], ["Al", "4i", 0.3325, 0, 0.1088]], "relaxed_in": "r²SCAN", "starting_structure": "a calculated one from the Alexandria database"}, "ground_state": {"method": "r²SCAN", "program": "dft", "energy_above_hull_meV_per_atom": 83, "magnetic_order": "none"}, "notes_on_the_results": {"notes": ["At Al2, a coarser mesh of k-points changes the gradient by 7%.", "By Löwdin's projections, Al1's p orbital along the axis of Vzz holds 0.64 electrons, and the two across it 0.70 each on average; Al2's p orbital along the axis of Vzz holds 0.75 electrons, and the two across it 0.70 each on average. These counts move charge from anions to cations, so they compare only between sites with like neighbours, and to about 0.03 electron. In our tests an imbalance of under 0.2 electron followed the gradient poorly.", "At Ag, Ga1 and Ga2, a coarser mesh of k-points may change the gradient by up to a quarter, or by 0.04 × 10²¹ V/m² where it is small."]}, "run_times": {"this_property": ["r²SCAN single point with electric field gradients, 2 runs (9 atoms): 14 s (1,440 k-points) and 24 s (2,700 k-points) on 16 vCPUs (AMD EPYC).", "r²SCAN single point (9 atoms, 648 k-points): 11 s on 16 vCPUs (AMD EPYC).", "Together these used 13 vCPU-minutes."]}}